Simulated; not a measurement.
{"material": "amorphous Ga₂O₃", "defect": "Pt in place of Ga", "method": "These results are calculated by density functional theory, in the hybrid HSE06 unless a key names another functional. The film is modelled by 6 periodic cells, with no surface, which were chosen from 8 for a low energy and a wide gap. First the learned potential PET-MAD-S 1.6 quenched them from the melt at about 50 K/ps, with springs to keep hot anions from pairing. r²SCAN then aged each by keeping whichever of over 100 local disturbances lowered it, and r²SCAN+rVV10 relaxed it to zero stress. Plain r²SCAN then relaxed its atoms once more. Each site is a random Ga atom of a cell. The film only relaxes about the defect, and isn't melted or annealed with it, so an impurity that was there during growth may be bonded otherwise. Our plane-wave PAW DFT code relaxed each charge at fixed volume and spin, first in r²SCAN (500 eV) from distorted starts and from the neighbouring charges' structures, and then in HSE06 (450 eV) from the best of those, at the k-point (¼, ¼, ¼), with Γ too for the band edges. Spin–orbit coupling and zero-point motion are left out. Charged cells have Kumagai and Oba's correction, and vertical levels that of Gake et al., both in our own code, with the film's dielectric constants from perturbation theory in r²SCAN, at Γ in one to three of its cells.", "known_error": "In our tests, mostly on vacancies, H and main-group guests in oxides and nitrides, a site's thermodynamic level in HSE06 moved by 0.05 eV in VASP at the same structures (root mean square), by 0.2 in a cell four times as large, and by 0.2 with 60% more starts, which moved a mean of six sites by 0.1. Most hardly moved, and a few by 1 eV or more. Those starts moved HSE06's vertical levels by 0.4 eV, and formation energies in both HSE06 and r²SCAN by 0.2, apart from two sites in Si₃N₄. Where we compared them, HSE06's gaps of such cells lay from about 1.5 eV under measured ones (SiO₂ and AlN) to about 1 over (Nb₂O₅), so whether a level near an edge is in a real film's gap isn't settled.", "check_against_measurements": "In HSE06, eleven vertical levels in amorphous oxides were 0.9 eV from measured absorption, photoemission and detrapping energies (root mean square), which misses our bar of 0.6, though an absorption also has the attraction that these leave out. The error in a change was 1.2 eV, against 2.1 for predicting none. HSE06's thermodynamic levels in two silicate glasses failed against redox potentials in melts: under 80% of pairs were in order, and changes were worse than predicting none. A melt compensates each charge and these cells don't, and the errors follow the defect's charge, by about 1 eV for each unit.", "definitions": "A level is the Fermi level at which two relaxed charges are equal in energy, whatever barrier lies between them. A vertical level keeps the atoms of its first charge, and has no attraction between electron and hole. Each method's edges are its own highest filled and lowest empty levels of the same cell with nothing added. They can be tail states, and they and the film's own traps can lie on the miscoordinated atoms that a fast quench leaves. U is the level at which a charge gains an electron less that at which it loses one. It is given only at sites where every carrier is on or beside the defect, and the spin on the Pt changes in both steps with no bond between anions made or broken, so its mean needn't be the difference of the mean levels. A carrier counts as spread if under about half of it lies in a sphere of 15 atoms' volume. So small a cell can't hold a shallow, hydrogen-like state. A state with no unpaired electron is spin-restricted. Each method has its own state of each charge, which is the lowest that it found, except that one with a spread carrier has to be 0.7 eV lower to count, and one with a carrier trapped elsewhere 0.5 eV. Charges that weren't tried can be lower, as the film itself can trap further carriers. A bond is any contact within 0.45 Å of the covalent radii's sum that no third atom bridges at over 80°. Formation energies have the Fermi level at the method's own valence edge, and exchange atoms with fcc Pt and α-Ga. They leave out what the glass itself gained, where undoing the defect shows a gain. If the Pt held all the change, its formal valence would be the charge plus 3. An atom's spin or share is that in its Voronoi cell.", "charges_tried": ["+1", "0", "−1", "−2", "−3"], "site": "4 of 6", "place_angstrom": [0.95, 8.21, 8.66], "bonds_of_the_Ga_that_was_there_in_r2scan": "O at 1.82, O at 1.82, O at 1.83, O at 1.88 Å", "the_host_cells_atoms_by_number_of_bonds_in_r2scan": {"Ga": {"4": 15, "5": 23, "6": 4}, "O": {"3": 53, "4": 10}}, "structure_before_relaxing_made_from_the_r2scan_host": {"lattice_angstrom": [[10.569, -0.073, -0.268], [-0.071, 10.594, 0.08], [-0.266, 0.076, 10.57]], "positions_angstrom": {"Ga1": [5.75, 8.42, 4.75], "Ga2": [0.6, 3.63, 4.98], "Ga3": [1.84, 9.27, 3.07], "Ga4": [3.6, 7.51, 6.93], "Ga5": [6.19, 9.57, 7.2], "Ga6": [1.08, 9.78, 0.24], "Ga7": [9.38, 9.26, 2.07], "Ga8": [5.06, 2.81, 3.34], "Ga9": [3.12, 1.49, 0.92], "Ga10": [7.86, 6.61, 6.37], "Ga11": [5.91, 2.19, 6.37], "Ga12": [7.28, 0.48, 4.23], "Ga13": [10.01, 6.97, 4.43], "Ga14": [1.47, 3.83, 9.96], "Ga15": [7.93, 7.07, 0.19], "Ga16": [7.8, 3.69, 4.24], "Ga17": [5.35, 0.47, 9.79], "Ga18": [3.54, 5.74, 9.87], "Ga19": [9.54, 4.31, 1.7], "Ga20": [6.12, 4.52, 1.06], "Ga21": [9.98, 2.07, 9.99], "Ga22": [9.15, 9.82, 6.56], "Ga23": [0.94, 1.61, 7.55], "Ga24": [3.84, 2.69, 8.31], "Ga25": [8.58, 10.05, 9.67], "Ga26": [7.16, 2.46, 9.34], "Ga27": [0.76, 6.53, 0.89], "Ga28": [4.34, 7.13, 2.34], "Ga29": [9.33, 5.62, 9.03], "Ga30": [4.71, 10.16, 2.38], "Ga31": [2.49, 4.43, 2.23], "Ga32": [7.83, 1.65, 1.48], "Ga33": [2.11, 6.01, 4.49], "Ga34": [7.45, 6.41, 3.06], "Ga35": [10.12, 1.03, 3.78], "Ga36": [4.97, 4.96, 5.73], "Ga37": [6.31, 5.44, 8.51], "Ga38": [8.95, 3.47, 7.28], "Ga39": [2.84, 1.27, 5.24], "Ga40": [1.12, 9.18, 5.79], "Ga41": [4.0, 8.6, 9.93], "O42": [0.43, -0.04, 6.88], "O43": [8.92, 7.64, 2.99], "O44": [-0.41, 0.32, 0.46], "O45": [7.54, 6.81, 8.97], "O46": [5.89, 4.25, 4.35], "O47": [6.12, 6.02, 6.78], "O48": [4.56, 4.07, 2.01], "O49": [2.29, 5.37, 0.38], "O50": [9.59, 3.0, 3.75], "O51": [5.73, 6.98, 3.63], "O52": [3.86, 1.63, 9.93], "O53": [7.19, 0.71, 10.33], "O54": [4.38, 1.34, 2.3], "O55": [2.17, 10.56, 1.52], "O56": [2.04, 2.95, 1.13], "O57": [0.43, 5.53, 5.16], "O58": [4.7, 8.76, 6.19], "O59": [2.31, 4.08, 4.12], "O60": [7.86, 4.58, 2.51], "O61": [4.3, 7.1, 0.54], "O62": [6.68, 6.37, 1.3], "O63": [6.91, 2.1, 3.29], "O64": [10.26, 9.3, 9.02], "O65": [3.53, 6.12, 5.72], "O66": [3.68, 8.76, 2.95], "O67": [2.22, 9.07, 9.74], "O68": [0.75, 8.31, 1.51], "O69": [6.37, 0.44, 5.93], "O70": [5.17, 9.58, 8.74], "O71": [8.52, 0.3, 2.54], "O72": [7.92, 9.82, 7.95], "O73": [8.43, 8.77, 0.51], "O74": [5.74, 1.76, 8.3], "O75": [0.14, 10.06, 3.44], "O76": [9.33, 5.82, 0.39], "O77": [2.75, 1.69, 7.1], "O78": [1.07, 1.89, 9.39], "O79": [8.8, 1.91, 8.52], "O80": [5.22, 4.94, 9.88], "O81": [4.89, 3.67, 7.04], "O82": [0.3, 6.75, 9.53], "O83": [6.77, 2.88, 0.52], "O84": [4.49, 2.01, 4.93], "O85": [3.97, 7.07, 8.64], "O86": [7.25, 8.35, 5.93], "O87": [0.05, 3.09, 6.8], "O88": [1.87, 8.08, 7.09], "O89": [2.86, 4.19, 8.85], "O90": [5.04, 9.78, 0.63], "O91": [2.44, 10.11, 4.85], "O92": [8.91, 0.4, 5.08], "O93": [0.57, 5.19, 2.26], "O94": [6.11, 9.78, 3.55], "O95": [9.38, 2.64, 0.97], "O96": [9.92, 8.24, 5.85], "O97": [7.6, 4.12, 8.68], "O98": [9.11, 5.48, 7.18], "O99": [8.26, 5.86, 4.7], "O100": [1.15, 1.82, 4.69], "O101": [10.25, 3.99, 9.39], "O102": [7.62, 3.04, 6.01], "O103": [1.25, 7.81, 4.33], "O104": [2.91, 6.18, 2.83], "Pt105": [0.95, 8.21, 8.66]}}, "gap_in_hse06_ev": 3.67, "gap_in_r2scan_ev": 2.52, "levels": [{"charges": "+1/0", "above_valence_edge_in_hse06_ev": 2.74, "below_conduction_edge_in_hse06_ev": 0.94, "above_valence_edge_in_r2scan_ev": 1.83}, {"charges": "0/−1", "above_valence_edge_in_hse06_ev": 2.54, "below_conduction_edge_in_hse06_ev": 1.13, "above_valence_edge_in_r2scan_ev": 1.79}, {"charges": "−1/−2", "above_valence_edge_in_hse06_ev": 4.0, "below_conduction_edge_in_hse06_ev": -0.33, "above_valence_edge_in_r2scan_ev": 2.97, "notes_on_hse06": ["Here it lies above the conduction edge, so charge −2 is at best metastable."]}, {"charges": "−2/−3", "above_valence_edge_in_hse06_ev": 4.59, "below_conduction_edge_in_hse06_ev": -0.92, "above_valence_edge_in_r2scan_ev": 3.66, "notes_on_hse06": ["Here it lies above the conduction edge, so charge −3 is at best metastable."]}, {"charges": "+1/−1", "above_valence_edge_in_hse06_ev": 2.64, "below_conduction_edge_in_hse06_ev": 1.03, "above_valence_edge_in_r2scan_ev": 1.81}], "vertical_levels": [{"from_charge": "0", "to_charge": "+1", "above_valence_edge_in_hse06_ev": 0.33, "below_conduction_edge_in_hse06_ev": 3.34}, {"from_charge": "0", "to_charge": "−1", "above_valence_edge_in_hse06_ev": 3.75, "below_conduction_edge_in_hse06_ev": -0.07, "notes_on_hse06": ["Here it lies within the conduction band."]}, {"from_charge": "−1", "to_charge": "0", "above_valence_edge_in_hse06_ev": 1.36, "below_conduction_edge_in_hse06_ev": 2.31}, {"from_charge": "−2", "to_charge": "−1", "above_valence_edge_in_hse06_ev": 1.62, "below_conduction_edge_in_hse06_ev": 2.05}, {"from_charge": "−2", "to_charge": "−3", "above_valence_edge_in_hse06_ev": 4.82, "below_conduction_edge_in_hse06_ev": -1.15, "notes_on_hse06": ["Here it lies within the conduction band."]}, {"from_charge": "−3", "to_charge": "−2", "above_valence_edge_in_hse06_ev": 3.25, "below_conduction_edge_in_hse06_ev": 0.43}], "u_by_charge_in_hse06_ev": {"0": -0.19, "−1": 1.46, "−2": 0.59}, "states_in_hse06": [{"charge": "+1", "unpaired_electrons": 0, "carriers": "on or beside the defect", "lowest_of_the_charges_tried_at_fermi_levels": "below 2.64 eV", "formation_energy_in_r2scan_ev": 3.37, "correction_included_in_hse06_ev": 0.26, "bonds_of_the_added_Pt": "O at 1.90, O at 1.99, O at 2.00, O at 2.01, O at 2.02, O at 2.08 Å", "unpaired_electrons_tried_in_either_method": [0, 2, 4], "starts": {"HSE06": 1, "r²SCAN": 13}, "largest_force_ev_per_angstrom": 0.04, "relaxed_positions_of_atoms_that_moved_over_0.15_angstrom": {"Ga1": [5.92, 8.39, 4.75], "Ga2": [0.58, 3.51, 5.06], "Ga5": [5.91, 9.82, 7.32], "Ga10": [8.27, 6.59, 6.24], "Ga13": [10.26, 6.5, 3.76], "Ga17": [5.2, 0.5, 9.87], "Ga19": [9.5, 4.4, 1.55], "Ga22": [8.75, 9.5, 6.47], "Ga23": [0.99, 1.45, 7.58], "Ga25": [8.37, 10.12, 9.7], "Ga29": [9.49, 5.67, 8.9], "Ga31": [2.68, 4.39, 2.2], "Ga33": [2.31, 5.71, 4.61], "Ga36": [5.23, 5.01, 5.75], "Ga37": [6.45, 5.44, 8.45], "Ga40": [1.3, 9.14, 5.64], "Ga41": [3.74, 8.64, 9.93], "O42": [0.58, -0.4, 7.03], "O45": [7.72, 6.74, 8.94], "O47": [6.42, 6.05, 6.71], "O53": [7.04, 0.71, 10.38], "O57": [0.61, 5.39, 5.24], "O58": [4.9, 8.64, 6.24], "O59": [2.34, 3.89, 4.02], "O64": [9.97, 9.15, 9.28], "O65": [3.72, 6.06, 5.73], "O67": [1.96, 9.17, 9.59], "O70": [4.81, 9.73, 8.75], "O72": [7.66, 9.75, 7.98], "O73": [8.28, 8.82, 0.56], "O76": [9.48, 5.86, 0.28], "O82": [0.45, 6.83, 9.39], "O86": [7.56, 8.28, 5.58], "O87": [0.03, 2.88, 6.87], "O88": [1.92, 7.93, 6.87], "O90": [4.82, 9.79, 0.65], "O92": [8.92, 0.25, 5.13], "O93": [0.3, 5.5, 2.52], "O96": [9.76, 7.95, 6.65], "O98": [9.23, 5.25, 7.13], "O99": [8.48, 5.73, 4.55], "O100": [1.13, 1.71, 4.84], "Pt105": [0.61, 8.48, 8.28]}}, {"charge": "0", "unpaired_electrons": 1, "carriers": "on or beside the defect", "formation_energy_in_r2scan_ev": 5.2, "bonds_of_the_added_Pt": "O at 1.94, O at 1.98, O at 2.09, O at 2.17, O at 2.19 Å", "atoms_with_most_spin": [{"atom": "Pt105", "spin": 0.64}, {"atom": "O88", "spin": 0.18, "from_the_added_atom_angstrom": 2.2, "bonds": "Ga at 1.79, Ga at 1.82, Pt at 2.19 Å"}], "other_minima": [{"uncorrected_energy_over_this_in_hse06_ev": 0.14, "unpaired_electrons": 1}], "unpaired_electrons_tried_in_either_method": [1, 3], "starts": {"HSE06": 2, "r²SCAN": 16}, "largest_force_ev_per_angstrom": 0.013, "relaxed_positions_of_atoms_that_moved_over_0.15_angstrom": {"Ga7": [9.25, 9.2, 2.2], "Ga10": [8.12, 6.5, 6.56], "Ga13": [10.02, 6.8, 4.29], "Ga15": [7.83, 7.07, 0.31], "Ga17": [5.29, 0.65, 9.77], "Ga18": [3.32, 5.84, 9.77], "Ga19": [9.56, 4.37, 1.39], "Ga20": [5.86, 4.54, 0.96], "Ga22": [8.93, 9.56, 6.45], "Ga23": [1.0, 1.3, 7.67], "Ga24": [3.76, 2.81, 8.26], "Ga25": [8.2, 10.13, 9.8], "Ga26": [7.02, 3.05, 9.31], "Ga34": [7.41, 6.27, 3.15], "Ga36": [5.12, 5.08, 5.72], "Ga37": [5.98, 5.92, 8.64], "Ga38": [9.05, 3.19, 7.03], "Ga40": [1.08, 8.96, 5.74], "Ga41": [4.78, 8.42, 9.9], "O42": [0.25, -0.42, 7.26], "O43": [8.88, 7.5, 2.89], "O44": [-0.4, 0.18, -0.02], "O45": [6.44, 7.52, 9.49], "O47": [6.28, 6.07, 6.82], "O50": [9.61, 2.82, 3.9], "O53": [7.09, 0.8, 10.42], "O60": [8.13, 4.6, 2.59], "O62": [6.58, 6.22, 1.41], "O64": [8.99, 7.35, 8.0], "O67": [1.77, 9.37, 9.36], "O70": [5.09, 9.81, 8.67], "O72": [7.92, 9.96, 8.02], "O74": [5.73, 2.04, 8.37], "O76": [9.3, 5.99, 0.29], "O79": [8.57, 2.28, 8.6], "O80": [4.93, 4.89, 9.83], "O81": [4.77, 3.71, 6.89], "O82": [0.48, 6.73, 9.55], "O83": [6.8, 3.03, 0.55], "O85": [4.1, 7.01, 8.53], "O86": [7.3, 8.5, 5.98], "O87": [0.14, 2.72, 6.76], "O88": [1.79, 7.92, 7.06], "O89": [2.66, 4.24, 8.74], "O96": [9.89, 8.26, 5.48], "O97": [7.44, 4.84, 9.1], "O98": [9.21, 5.0, 7.17], "O100": [1.23, 1.71, 4.59], "O101": [10.22, 4.06, 9.78], "O103": [1.28, 7.69, 4.22], "Pt105": [0.26, 8.38, 8.56]}}, {"charge": "−1", "unpaired_electrons": 0, "carriers": "on or beside the defect", "lowest_of_the_charges_tried_at_fermi_levels": "above 2.64 eV", "formation_energy_in_r2scan_ev": 6.99, "correction_included_in_hse06_ev": 0.05, "bonds_of_the_added_Pt": "O at 1.95, O at 1.98, O at 2.14, O at 2.18 Å", "other_minima": [{"uncorrected_energy_over_this_in_hse06_ev": 0.1, "unpaired_electrons": 0}, {"uncorrected_energy_over_this_in_hse06_ev": 1.01, "unpaired_electrons": 2}], "unpaired_electrons_tried_in_either_method": [0, 2], "starts": {"HSE06": 3, "r²SCAN": 24}, "largest_force_ev_per_angstrom": 0.04, "relaxed_positions_of_atoms_that_moved_over_0.15_angstrom": {"Ga7": [9.27, 9.2, 2.19], "Ga10": [8.13, 6.52, 6.57], "Ga13": [10.03, 6.82, 4.31], "Ga15": [7.82, 7.07, 0.31], "Ga16": [7.88, 3.58, 4.17], "Ga17": [5.32, 0.64, 9.77], "Ga18": [3.32, 5.85, 9.75], "Ga19": [9.54, 4.38, 1.4], "Ga20": [5.86, 4.52, 0.96], "Ga22": [8.96, 9.56, 6.47], "Ga23": [1.01, 1.3, 7.69], "Ga25": [8.29, 10.09, 9.77], "Ga26": [7.03, 3.03, 9.31], "Ga34": [7.43, 6.27, 3.16], "Ga36": [5.16, 5.05, 5.71], "Ga37": [5.98, 5.92, 8.64], "Ga38": [9.08, 3.21, 7.04], "Ga40": [1.13, 8.9, 5.85], "Ga41": [4.77, 8.42, 9.89], "O42": [0.24, -0.37, 7.28], "O43": [8.88, 7.52, 2.9], "O44": [-0.41, 0.24, 0.09], "O45": [6.42, 7.52, 9.5], "O47": [6.29, 6.06, 6.82], "O50": [9.61, 2.81, 3.9], "O60": [8.13, 4.6, 2.61], "O61": [4.18, 7.19, 0.47], "O62": [6.57, 6.21, 1.42], "O64": [8.86, 7.34, 8.07], "O65": [3.69, 6.13, 5.62], "O67": [1.74, 9.4, 9.35], "O70": [5.08, 9.81, 8.65], "O72": [7.9, 10.01, 8.0], "O74": [5.74, 2.03, 8.36], "O76": [9.25, 5.96, 0.32], "O79": [8.59, 2.28, 8.6], "O80": [4.93, 4.89, 9.83], "O81": [4.79, 3.69, 6.89], "O85": [4.14, 6.99, 8.51], "O86": [7.31, 8.51, 5.97], "O87": [0.16, 2.73, 6.76], "O88": [1.87, 7.74, 6.96], "O89": [2.67, 4.23, 8.73], "O91": [2.33, 9.99, 4.94], "O96": [9.91, 8.26, 5.52], "O97": [7.43, 4.82, 9.09], "O98": [9.23, 5.01, 7.18], "O100": [1.24, 1.72, 4.59], "O101": [10.22, 4.08, 9.78], "O103": [1.26, 7.68, 4.21], "Pt105": [0.1, 8.5, 8.7]}}, {"charge": "−2", "unpaired_electrons": 1, "carriers": "on or beside the defect", "formation_energy_in_r2scan_ev": 9.97, "correction_included_in_hse06_ev": 0.21, "bonds_of_the_added_Pt": "O at 2.01, O at 2.18, O at 2.24, O at 2.27, Ga at 2.44, Ga at 2.50 Å", "atoms_with_most_spin": [{"atom": "Pt105", "spin": 0.58}, {"atom": "O67", "spin": 0.24, "from_the_added_atom_angstrom": 2.3, "bonds": "Ga at 1.85, Ga at 2.00, Pt at 2.27 Å"}], "other_minima": [{"uncorrected_energy_over_this_in_hse06_ev": 0.14, "unpaired_electrons": 1}], "unpaired_electrons_tried_in_either_method": [1, 3], "starts": {"HSE06": 2, "r²SCAN": 17}, "largest_force_ev_per_angstrom": 0.007, "relaxed_positions_of_atoms_that_moved_over_0.15_angstrom": {"Ga5": [6.28, 9.69, 7.25], "Ga6": [1.38, 9.68, 0.24], "Ga10": [8.03, 6.7, 6.66], "Ga14": [1.32, 3.69, 10.02], "Ga15": [7.57, 7.07, 0.27], "Ga16": [7.91, 3.61, 4.18], "Ga18": [3.3, 5.71, 9.71], "Ga19": [9.48, 4.38, 1.21], "Ga20": [5.77, 4.56, 0.99], "Ga21": [9.78, 1.74, 9.98], "Ga22": [9.04, 9.7, 6.45], "Ga25": [8.98, 9.17, 9.36], "Ga26": [7.0, 2.78, 9.42], "Ga27": [1.15, 6.56, 0.96], "Ga29": [9.53, 5.84, 9.01], "Ga34": [7.45, 6.33, 3.19], "Ga36": [5.14, 5.09, 5.68], "Ga37": [5.99, 5.73, 8.6], "Ga40": [1.17, 9.01, 5.76], "Ga41": [4.27, 8.46, 9.81], "O42": [0.42, -0.27, 7.23], "O44": [-0.31, -0.06, 0.16], "O45": [6.15, 7.34, 9.49], "O47": [6.18, 6.17, 6.79], "O48": [4.42, 3.92, 2.06], "O49": [2.34, 5.18, 0.4], "O50": [9.62, 2.8, 3.84], "O53": [6.95, 1.08, 10.45], "O54": [4.54, 1.28, 2.27], "O56": [1.96, 2.83, 1.19], "O60": [8.26, 4.71, 2.7], "O61": [4.06, 7.07, 0.5], "O62": [6.42, 6.25, 1.53], "O64": [8.6, 7.43, 8.35], "O65": [3.62, 6.14, 5.58], "O67": [2.48, 9.33, 9.63], "O68": [1.04, 8.29, 1.51], "O70": [5.13, 9.76, 8.66], "O72": [8.07, 10.05, 8.0], "O74": [5.64, 1.95, 8.31], "O75": [0.14, 10.07, 3.26], "O76": [8.9, 5.83, 0.15], "O78": [0.88, 1.89, 9.4], "O79": [8.62, 2.2, 8.61], "O80": [4.9, 4.77, 9.83], "O81": [4.78, 3.75, 6.89], "O82": [0.54, 6.9, 9.69], "O83": [7.04, 3.32, 0.68], "O85": [3.92, 6.93, 8.5], "O86": [7.34, 8.55, 6.02], "O88": [1.9, 7.95, 6.98], "O89": [2.6, 4.11, 8.75], "O90": [5.18, 9.67, 0.61], "O93": [0.48, 5.23, 2.09], "O95": [9.46, 2.48, 1.01], "O96": [9.96, 8.31, 5.64], "O97": [7.28, 4.41, 8.63], "O98": [9.28, 5.31, 7.23], "O99": [8.28, 6.11, 4.9], "O100": [1.17, 1.72, 4.81], "O101": [10.17, 4.18, 9.74], "Pt105": [0.56, 8.63, 8.65]}}, {"charge": "−3", "unpaired_electrons": 2, "carriers": "on or beside the defect", "formation_energy_in_r2scan_ev": 13.63, "correction_included_in_hse06_ev": 0.72, "bonds_of_the_added_Pt": "O at 2.16, O at 2.17, O at 2.21, Ga at 2.40, Ga at 2.43 Å", "atoms_with_most_spin": [{"atom": "Pt105", "spin": 1.14}, {"atom": "O67", "spin": 0.23, "from_the_added_atom_angstrom": 2.2, "bonds": "Ga at 1.91, Ga at 1.96, Pt at 2.21 Å"}, {"atom": "O82", "spin": 0.17, "from_the_added_atom_angstrom": 2.2, "bonds": "Ga at 1.87, Ga at 1.88, Pt at 2.16 Å"}, {"atom": "O42", "spin": 0.1, "from_the_added_atom_angstrom": 2.6, "bonds": "Ga at 1.85, Ga at 1.96, Ga at 2.01 Å"}], "unpaired_electrons_tried_in_either_method": [0, 2], "starts": {"HSE06": 1, "r²SCAN": 17}, "largest_force_ev_per_angstrom": 0.008, "relaxed_positions_of_atoms_that_moved_over_0.15_angstrom": {"Ga5": [6.33, 9.71, 7.25], "Ga6": [1.36, 9.64, 0.24], "Ga7": [9.31, 9.37, 1.9], "Ga10": [8.04, 6.73, 6.68], "Ga14": [1.31, 3.66, 10.06], "Ga15": [7.59, 7.07, 0.22], "Ga18": [3.25, 5.69, 9.71], "Ga19": [9.47, 4.37, 1.23], "Ga20": [5.76, 4.6, 0.98], "Ga21": [9.76, 1.74, 10.0], "Ga25": [9.08, 9.11, 9.31], "Ga26": [6.98, 2.79, 9.42], "Ga27": [1.19, 6.52, 1.01], "Ga29": [9.55, 5.81, 9.03], "Ga36": [5.13, 5.12, 5.67], "Ga37": [5.94, 5.73, 8.58], "Ga41": [4.33, 8.42, 9.83], "O44": [-0.34, -0.02, 0.32], "O45": [6.1, 7.33, 9.5], "O47": [6.18, 6.19, 6.78], "O48": [4.42, 3.94, 2.07], "O49": [2.38, 5.09, 0.46], "O50": [9.61, 2.83, 3.85], "O53": [6.93, 1.1, 10.44], "O54": [4.54, 1.28, 2.27], "O56": [1.95, 2.78, 1.23], "O60": [8.25, 4.73, 2.71], "O61": [4.06, 7.03, 0.5], "O62": [6.44, 6.28, 1.52], "O64": [8.54, 7.37, 8.41], "O65": [3.61, 6.18, 5.57], "O67": [2.57, 9.27, 9.68], "O68": [1.04, 8.26, 1.54], "O69": [6.44, 0.58, 5.96], "O70": [5.18, 9.75, 8.66], "O72": [8.11, 10.05, 7.99], "O73": [8.46, 8.66, 0.38], "O74": [5.62, 1.96, 8.3], "O75": [0.13, 10.1, 3.27], "O76": [8.89, 5.8, 0.16], "O78": [0.85, 1.86, 9.38], "O79": [8.61, 2.2, 8.61], "O80": [4.87, 4.76, 9.82], "O81": [4.78, 3.79, 6.9], "O82": [0.61, 6.71, 9.74], "O83": [7.01, 3.34, 0.69], "O85": [3.91, 6.87, 8.47], "O86": [7.34, 8.56, 6.02], "O89": [2.56, 4.09, 8.76], "O90": [5.21, 9.66, 0.62], "O93": [0.49, 5.19, 2.12], "O95": [9.43, 2.48, 1.03], "O96": [9.97, 8.32, 5.69], "O97": [7.25, 4.42, 8.62], "O98": [9.29, 5.31, 7.24], "O99": [8.28, 6.16, 4.89], "O101": [10.14, 4.11, 9.75], "Pt105": [0.71, 8.6, 8.71]}}]}